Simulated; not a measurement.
{"film": "amorphous Ga–Zn oxide (Ga:Zn = 5:1)", "defect": "one added H", "method": "Plane-wave PAW DFT in VASP 6.6.1, with the potentials In_d, Ga_d_GW, Zn, O and H, at 450 eV, in a periodic amorphous cell of about 72 metal atoms, made self-consistent at the one k-point (¼, ¼, ¼). Each run begins with a rough one in PBEsol, which in a charged cell gives a BRMIX warning, as it starts from neutral atoms. Every run is a single point at a structure that r²SCAN relaxed in our DFT code, in a cell that a learned potential had quenched. A defect's structure is a minimum from a search about one site. It needn't be the lowest there, nor its charge the stable one. The cell has one defect for about 100 O, and a uniform background cancels any charge. Its O are matched to the perfect film's by the least movement, which also names any vacant site, and a distance from the defect is from the nearest of that site and its H. r²SCAN and LAK are meta-GGAs, and HSE06 is a screened hybrid. A quadrupole coupling, as NMR sees it, is C_Q = eQV_zz/h, where V_zz is the largest principal value in size of the electric field gradient at the nucleus, with the atoms at rest and no spin. η is that tensor's asymmetry, from 0 to 1, and near 1 the sign of C_Q means little. Q is 2.85783 for ²H, −25.58 for ¹⁷O, 772 for ¹¹⁵In, 107 for ⁷¹Ga and 122 for ⁶⁷Zn, in mb (Pyykkö, Mol. Phys. 116, 1328, 2018), the last good to 8%. The cores are frozen, so their polarisation is left out. The atoms described are any H, any hydroxyl's O, the nearest metal to any H on metal and, where electrons are trapped, the nearby metal or pair of metals whose spheres gain most s electrons in r²SCAN. Beside an H, those must also match the metals that hold the electrons in our DFT code. If that leaves no O or no metal, the most changed one is added, which is that within 4 Å whose 1s level the defect moves most, up or down. In, Ga and Zn count as bonded to O within 2.65, 2.35 and 2.5 Å, and to H within 2.45, 2.2 and 2.25, and H to O within 1.3.", "film's_making": "The film is modelled by 8 cubic, periodic and stoichiometric cells of 174 atoms, with no surface and no hydrogen of their own. A learned potential cooled each from a melt, at 10 K/ps from 1,900 to 700 K, at no pressure. r²SCAN relaxed the cells to zero pressure, though a cube keeps a shear stress of about 1 GPa, and aged them: it put a vacancy (neutral, and +2) or a proton at each O, or a hydride beside each metal atom, relaxed, undid that and relaxed again, and kept any form that was over 0.04 eV lower with no O–O or metal–metal bond. A wider search can still find lower ones. A sputtered or ALD film isn't made so, and its structure may differ.", "known_errors": "Against PySCF's r²SCAN with all electrons in 11 small molecules, the gradients at In, Ga and Zn were on average 10 to 12% too small with the usual potentials, and 2 to 4% with semicore ones, which free the next s and p shells. With either they were about 4% too small at O, and 3% too large at H. In four cells of amorphous InGaZnO₄, semicore potentials raised In's by 10%, Ga's by 9% and Zn's by 4%. No value here is corrected for that. In five defects' cells with the usual potentials, a cutoff of 600 eV or four k-points moved an element's in r²SCAN by under 1% on average. No larger cell was tried, and no second code has repeated a film.", "lab_check": "Against seven measured couplings of Zn, Ga and O in crystalline oxides and hydroxides, r²SCAN's median miss was 20%, which misses our bar of 15%, LAK's 20% and HSE06's 18%. r²SCAN's were 20 to 26% too small at three Ga, 43% at the one Zn, and up to 17% too large at three O. With semicore potentials, which we tried afterwards, its median miss was 18%. We found none at In or H, or in a film.", "series": "Quadrupole couplings: added H atoms in amorphous Ga–Zn oxide (Ga:Zn = 5:1)", "cell": {"name": "cell 7, site 72", "atoms_with_no_defect": "Ga60 Zn12 O102", "side_Å": 12.86, "film's_density_g/cm³": 5.2}, "charge": "−1", "hydrogen_is": "a hydroxyl", "atoms_within_4_Å_of_the_defect_or_described_below,_by_their_numbers_in_this_cell,_xyz_in_Å": "H 174: 0.00 0.00 0.00; O 75: -0.21 0.53 0.78; O 150: -1.78 0.34 -1.34; Ga 9: 1.09 0.35 2.14; Ga 39: -2.19 1.09 0.36; O 172: 0.84 1.76 -1.72; O 130: 0.86 -1.05 -2.29; Ga 41: -0.31 0.66 -2.75; O 129: 2.62 -1.18 0.10; O 133: 1.02 -1.52 2.26; Ga 14: 0.37 2.94 -0.35; O 99: -2.70 -0.68 1.34; O 72: -1.51 2.78 -0.35; Ga 46: 2.56 -0.93 -1.74; Ga 55: 1.79 -2.60 0.92; O 165: 2.74 1.04 1.64; Ga 53: -2.42 -1.15 -2.15; O 128: -2.15 1.71 2.30; O 73: -1.39 -2.73 -1.90; O 121: 0.73 -3.66 -0.02; O 105: 0.45 1.39 3.47; Ga 48: 2.18 2.87 1.26; Ga 19: -2.37 -0.04 3.05; O 135: -1.26 -0.84 -3.64", "about_this_form": ["Its H is bonded as at charge +1, and metals nearby trap the two further electrons. Except in Ga-rich films with no In, such forms nearly always lie over their site's form at +1 in HSE06, even with the Fermi level at the conduction edge.", "The film doesn't go back once this defect is undone, so its changes include a lasting rearrangement."], "nuclei": [{"nucleus": "²H of atom 174", "is": "a hydroxyl's H", "neighbours_(and_how_many_O_each_metal_has)": "nearest O at 0.967 and 2.25 Å; its O has Ga at 1.89 Å (4 O), Ga at 2.10 Å (6 O)", "C_Q_MHz": {"r²SCAN": 0.294, "LAK": 0.295, "HSE06": 0.296}, "η": {"r²SCAN": 0.08, "LAK": 0.08, "HSE06": 0.08}}, {"nucleus": "¹⁷O of atom 75", "is": "a hydroxyl's O", "neighbours_(and_how_many_O_each_metal_has)": "Ga at 1.89 Å (4 O), Ga at 2.10 Å (6 O); H at 0.967 Å", "from_the_defect_Å": 0.97, "in_the_perfect_film": "Ga at 1.83 Å (4 O), Ga at 1.86 Å (4 O), Ga at 1.96 Å (5 O)", "moved_from_there_Å": 2.01, "in_the_perfect_film_in_r²SCAN": {"C_Q_MHz": 5.24, "η": 0.2}, "C_Q_MHz": {"r²SCAN": 7.27, "LAK": 7.17, "HSE06": 7.36}, "η": {"r²SCAN": 0.82, "LAK": 0.92, "HSE06": 0.79}}, {"nucleus": "⁷¹Ga of atom 48", "is": "a metal with a share of the trapped electrons", "neighbours": "O at 1.83, 1.90 and 1.95 Å; nearest metal Ga at 2.43 Å", "from_the_defect_Å": 3.82, "in_the_perfect_film": "O at 1.79, 1.83, 1.86 and 1.86 Å; nearest metal Zn at 3.00 Å", "moved_from_there_Å": 0.38, "s_electrons_gained_in_r²SCAN": 0.1, "in_the_perfect_film_in_r²SCAN": {"C_Q_MHz": -15.0, "η": 0.43}, "C_Q_MHz": {"r²SCAN": -21.9, "LAK": -23.4, "HSE06": -23.0}, "η": {"r²SCAN": 0.56, "LAK": 0.52, "HSE06": 0.54}}, {"nucleus": "⁷¹Ga of atom 14", "is": "a metal with a share of the trapped electrons", "neighbours": "O at 1.87, 1.88 and 1.91 Å; nearest metal Ga at 2.43 Å", "from_the_defect_Å": 2.99, "in_the_perfect_film": "O at 1.81, 1.83, 1.84 and 1.86 Å; nearest metal Ga at 3.14 Å", "moved_from_there_Å": 0.4, "s_electrons_gained_in_r²SCAN": 0.08, "in_the_perfect_film_in_r²SCAN": {"C_Q_MHz": 8.9, "η": 0.88}, "C_Q_MHz": {"r²SCAN": -20.9, "LAK": -22.5, "HSE06": -21.8}, "η": {"r²SCAN": 0.64, "LAK": 0.6, "HSE06": 0.62}}], "other_atoms_within_4_Å": {"columns": "the atom (and its neighbours), its distance from the defect in Å, C_Q in MHz in the perfect film in r²SCAN, the same here in r²SCAN, LAK and HSE06, and η here in r²SCAN", "rows": ["O 150 (Ga3) 2.25 4.75 4.53 4.24 4.72 0.56", "Ga 9 (4 O) 2.43 -16.5 18.3 18.3 18.9 0.39", "Ga 39 (6 O, was 5 O) 2.47 -17.9 -10.9 -11.0 -11.1 0.91", "O 172 (Ga3) 2.60 4.81 4.76 4.41 4.97 0.24", "O 130 (Ga3) 2.67 5.29 5.05 4.68 5.23 0.61", "Ga 41 (6 O) 2.85 -15.2 -14.0 -14.3 -14.6 0.41", "O 129 (Ga3) 2.87 6.38 5.71 5.36 5.88 0.24", "O 133 (Ga3) 2.91 5.40 5.39 5.06 5.56 0.39", "O 99 (Ga3) 3.09 6.21 6.49 6.15 6.63 0.37", "O 72 (Ga3) 3.18 5.25 5.49 5.25 5.63 0.44", "Ga 46 (4 O) 3.23 -14.3 -13.1 -13.1 -13.9 0.63", "Ga 55 (4 O) 3.29 -21.0 21.2 21.2 22.2 0.89", "O 165 (Ga3) 3.36 6.26 5.62 5.23 5.83 0.30", "Ga 53 (5 O, was 4 O) 3.43 30.1 25.6 25.8 26.4 0.30", "O 128 (Ga4) 3.58 -1.82 -1.62 -1.53 -1.71 0.58", "O 73 (Ga3) 3.61 5.59 5.18 4.90 5.34 0.47", "O 121 (Ga2) 3.73 -4.80 4.52 4.13 4.74 0.88", "O 105 (Ga2, was Ga3) 3.76 5.69 -5.90 -5.63 -6.05 0.70", "Ga 19 (4 O, was 5 O) 3.86 22.5 37.7 37.8 39.1 0.14", "O 135 (Ga3) 3.94 3.59 3.72 3.59 3.77 0.11"]}, "run_times": ["r²SCAN ground state, with core levels and field gradients, in VASP, 2 runs (174 to 175 atoms): 648 to 826 s each on 16 vCPUs (AMD EPYC, Intel Xeon).", "LAK ground state, with core levels and field gradients, in VASP (175 atoms): 777 s on 16 vCPUs (AMD EPYC).", "HSE06 ground state, with core levels and field gradients, in VASP (175 atoms): 3,864 s on 16 vCPUs (AMD EPYC)."]}